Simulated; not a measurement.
{"formula": "Ca2Rh4ZnGa3", "space_group": "P-4m2", "property": "surface energy and work function", "of": {"face": "(0 0 1)", "terminations": ["half a plane of Ca, with Ga at 1.14 Å beneath it as cut", "half a plane of Ca, with Rh at 1.31 Å beneath it as cut"]}, "method": {"name": "r²SCAN on a slab", "program": "dft", "known_error": "In our r²SCAN tests, work functions were 0.2 eV too low on average and up to 0.7 (37 faces of 16 crystals), and five elements' mean surface energies within 21% of measurement; compounds' are untested."}, "notes": ["The surface stress is rough: in our test on one face of a metal, it went from 0.8 to 1.9 N/m with the mesh and the thickness.", "The cut leaves half of one plane on each side, and a face that ends in a whole plane can have very different values.", "The cut breaks 21.9 Ca–Rh (3.19 to 3.29 Å), 16.4 Ca–Ga (3.23 to 3.33 Å), 5.5 Ca–Zn (3.33 Å) and 5.5 Rh–Ga (2.45 Å) bonds per nm², for the two new faces together.", "The slab's two sides differ, so its energy and stress are their means, and any pair of numbers is in the order of the terminations.", "The slab is bare and stoichiometric. A learned potential (PET-OMat) chose its cut and starting positions, from which r²SCAN relaxed it, with its middle held. A reconstruction may have been missed, and no other thickness was tried."], "values": {"mean_surface_energy_J_per_m2": 1.41, "work_function_eV": [2.65, 3.04], "mean_tensile_surface_stress_averaged_over_directions_N_per_m": 0.2, "outer_atoms_move_out_from_slab_middle_A": [{"Ca": -0.35}, {"Ca": -0.35}]}, "structure": {"cell": {"a": 4.272, "c": 9.841}, "sites": [["Ca", "2g", 0, 0.5, 0.2407], ["Rh", "1a", 0, 0, 0], ["Rh", "1b", 0.5, 0.5, 0], ["Rh", "2g", 0, 0.5, 0.6265], ["Zn", "1c", 0.5, 0.5, 0.5], ["Ga", "1d", 0, 0, 0.5], ["Ga", "2g", 0, 0.5, 0.8755]], "relaxed_in": "r²SCAN", "starting_structure": "a calculated one from the Alexandria database", "slab": {"atoms": 40, "thickness_A": 19.7, "surface_cell": {"a": 4.27, "b": 8.54, "gamma": 90.0}}}, "ground_state": {"method": "r²SCAN", "program": "dft", "energy_above_hull_meV_per_atom": 28, "magnetic_order": "none"}, "notes_on_the_results": {"notes": ["Another cut of this face gives 1.36 J/m², as the mean of its two sides."]}, "run_times": {"this_property": ["The learned potential PET-OMat, first guess at the structure, which DFT may not use (10 atoms): 9 s on 4 vCPUs (AMD EPYC).", "The learned potential PET-OMat, screening and relaxations of candidate slabs, 3 runs (at most 112 atoms): from 39 s (1 face) to 7.3 min (13 faces) on 16 vCPUs (AMD EPYC), summing to 9.1 min.", "r²SCAN relaxation in a fixed cell, 5 runs (cell with vacuum): from 54 s (30 atoms, 36 k-points, 4 steps) to 2.6 min (60 atoms, 20 k-points, 5 steps) on 16 vCPUs, summing to 7.6 min.", "r²SCAN single point, 10 runs: from 19 s (10 atoms, 1,183 k-points) to 2.1 min (60 atoms, 42 k-points, cell with vacuum) on 16 vCPUs, summing to 9.1 min.", "Together these used 6.9 vCPU-hours.", "These runs were for 5 cuts of its faces together."]}}